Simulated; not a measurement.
{"material": "amorphous Zr₀.₈Si₀.₂O₂ on 4H-SiC", "family": "amorphous insulators on GaN and silicon carbide", "design": {"channel": "4H-SiC", "host": "Zr", "guest": "Si", "share": 0.2, "nitrogen": 0}, "what": "one periodic stack of amorphous Zr₀.₈Si₀.₂O₂ and 4H-SiC(0001), with two interfaces", "formula": "Zr24C120H24O72Si126", "method": "Quenched from the melt with the learned potential PET-MAD, and partly relaxed in r²SCAN with the channel's inner planes held. The barriers use this stack's line-up, HSE06 edges for the channel, and dielectric-dependent PBE0 edges for the vibrating glass. The channel is two mirrored halves, whose backs are capped with hydrogen and face each other across a gap.", "check_against_measurements": {"summary": "Barriers for holes were compared with 18 photoemission values from three groups, mostly of simple oxides on GaN. A change of insulator within one group's values was 0.63 eV off, against 1.03 eV for predicting no change, but among the metal oxides alone it was hardly better than predicting no change. Barriers for electrons failed the same check (1.6 eV off, no better than no change), and oxynitrides, the interface's own dipole and the other properties are unchecked.", "properties": {"barrier for holes": {"bar": "missed, with an error in a change of 0.63 eV, where 0.5 was allowed and predicting no change gives 1.03", "least_change_taken_as_resolved": "0.65 eV"}}, "failed": {"barrier for electrons": "an error in a change of 1.63 eV, against a bar of 0.50 and 1.60 for predicting no change"}}, "known_limit": "Against 12 measured cases on GaN and SiC, ten of this method's conduction edges were within about 0.8 eV, as often high as low. MgO's was about 3 eV too low, and that of an oxide of Al and Ti 1.5 eV too high. So a change in the barrier for electrons between insulators was no better than predicting none.", "caveats": ["By our own rule, a cell is partly crystallised if its cations' strongest Bragg peak is over half a perfect crystal's. Glassy ones have 0.15 to 0.4 of it, and some lie between.", "The hybrid's gaps of these glasses can miss those of real films by about 2 eV either way. Silica's is 9.9 eV against a measured 8.9 (Afanas'ev and Stesmans, 2000), and MgO's barriers on GaN are 2.3 eV for holes and 0.1 for electrons, against a measured 1.2 and 2.8 (Supardan and colleagues, 2019)."], "quench_ps": 13.8, "partly_crystallised": false, "strongest_bragg_peak_of_the_cations": 0.274, "barriers_ev": {"electrons": 0.393, "holes": 2.574}, "r2scan_gap_at_one_k_point_ev": 1.928, "largest_force_left_ev_angstrom": 0.136, "structure_from_learned_potential": {"lattice_angstrom": [[9.228, 5.328, 0.0], [-9.228, 5.328, 0.0], [0.0, 0.0, 43.927]], "sites_fractional": [["Si", 0.9985, 0.4954, 0.6226], ["Si", 0.1633, 0.8345, 0.6228], ["Si", 0.9991, 0.9998, 0.6236], ["Si", 0.1664, 0.3314, 0.6234], ["Si", 0.3315, 0.6659, 0.6223], ["Si", 0.3323, 0.1682, 0.6248], ["Si", 0.5005, 0.4978, 0.6247], ["Si", 0.6656, 0.8278, 0.622], ["Si", 0.5006, 0.996, 0.6245], ["Si", 0.6603, 0.3274, 0.6257], ["Si", 0.8342, 0.6678, 0.6248], ["Si", 0.8318, 0.1661, 0.6237], ["C", 0.1642, 0.6662, 0.6093], ["C", 0.3339, 1.0, 0.6109], ["C", 0.1661, 0.1655, 0.6095], ["C", 0.3337, 0.4996, 0.6101], ["C", 0.4987, 0.831, 0.6088], ["C", 0.499, 0.3319, 0.6096], ["C", 0.6666, 0.6623, 0.6092], ["C", 0.8318, 0.9994, 0.6098], ["C", 0.6646, 0.1646, 0.6101], ["C", 0.8301, 0.4964, 0.6114], ["C", 0.9985, 0.8334, 0.6088], ["C", 0.9991, 0.3305, 0.6089], ["Si", 0.1661, 0.6667, 0.5663], ["Si", 0.3337, 0.0004, 0.5671], ["Si", 0.1667, 0.1664, 0.5666], ["Si", 0.3337, 0.4999, 0.5667], ["Si", 0.4997, 0.8332, 0.5662], ["Si", 0.5001, 0.3332, 0.5669], ["Si", 0.6667, 0.6653, 0.5665], ["Si", 0.8333, 0.0002, 0.5666], ["Si", 0.6661, 0.1665, 0.5669], ["Si", 0.832, 0.4991, 0.5673], ["Si", 0.9996, 0.8334, 0.5663], ["Si", 0.9996, 0.3326, 0.5662], ["C", 0.1667, 0.5, 0.5523], ["C", 0.3333, 0.8333, 0.5523], ["C", 0.1667, 1.0, 0.5523], ["C", 0.3333, 0.3333, 0.5523], ["C", 0.5, 0.6667, 0.5523], ["C", 0.5, 0.1667, 0.5523], ["C", 0.6667, 0.5, 0.5523], ["C", 0.8333, 0.8333, 0.5523], ["C", 0.6667, 1.0, 0.5523], ["C", 0.8333, 0.3333, 0.5523], ["C", 0.0, 0.6667, 0.5523], ["C", 0.0, 0.1667, 0.5523], ["Si", 0.1667, 0.5, 0.5092], ["Si", 0.3333, 0.8333, 0.5092], ["Si", 0.1667, 1.0, 0.5092], ["Si", 0.3333, 0.3333, 0.5092], ["Si", 0.5, 0.6667, 0.5092], ["Si", 0.5, 0.1667, 0.5092], ["Si", 0.6667, 0.5, 0.5092], ["Si", 0.8333, 0.8333, 0.5092], ["Si", 0.6667, 1.0, 0.5092], ["Si", 0.8333, 0.3333, 0.5092], ["Si", 0.0, 0.6667, 0.5092], ["Si", 0.0, 0.1667, 0.5092], ["C", 0.1667, 0.6667, 0.4949], ["C", 0.3333, 0.0, 0.4949], ["C", 0.1667, 0.1667, 0.4949], ["C", 0.3333, 0.5, 0.4949], ["C", 0.5, 0.8333, 0.4949], ["C", 0.5, 0.3333, 0.4949], ["C", 0.6667, 0.6667, 0.4949], ["C", 0.8333, 0.0, 0.4949], ["C", 0.6667, 0.1667, 0.4949], ["C", 0.8333, 0.5, 0.4949], ["C", 0.0, 0.8333, 0.4949], ["C", 0.0, 0.3333, 0.4949], ["Si", 0.1667, 0.6667, 0.4519], ["Si", 0.3333, 0.0, 0.4519], ["Si", 0.1667, 0.1667, 0.4519], ["Si", 0.3333, 0.5, 0.4519], ["Si", 0.5, 0.8333, 0.4519], ["Si", 0.5, 0.3333, 0.4519], ["Si", 0.6667, 0.6667, 0.4519], ["Si", 0.8333, 0.0, 0.4519], ["Si", 0.6667, 0.1667, 0.4519], ["Si", 0.8333, 0.5, 0.4519], ["Si", 0.0, 0.8333, 0.4519], ["Si", 0.0, 0.3333, 0.4519], ["C", 1.0, 0.5, 0.4377], ["C", 0.1667, 0.8333, 0.4377], ["C", 0.0, 0.0, 0.4377], ["C", 0.1667, 0.3333, 0.4377], ["C", 0.3333, 0.6667, 0.4377], ["C", 0.3333, 0.1667, 0.4377], ["C", 0.5, 0.5, 0.4377], ["C", 0.6667, 0.8333, 0.4377], ["C", 0.5, 1.0, 0.4377], ["C", 0.6667, 0.3333, 0.4377], ["C", 0.8333, 0.6667, 0.4377], ["C", 0.8333, 0.1667, 0.4377], ["Si", 1.0, 0.5, 0.3946], ["Si", 0.1667, 0.8333, 0.3946], ["Si", 0.0, 0.0, 0.3946], ["Si", 0.1667, 0.3333, 0.3946], ["Si", 0.3333, 0.6667, 0.3946], ["Si", 0.3333, 0.1667, 0.3946], ["Si", 0.5, 0.5, 0.3946], ["Si", 0.6667, 0.8333, 0.3946], ["Si", 0.5, 1.0, 0.3946], ["Si", 0.6667, 0.3333, 0.3946], ["Si", 0.8333, 0.6667, 0.3946], ["Si", 0.8333, 0.1667, 0.3946], ["C", 0.1667, 0.6667, 0.3802], ["C", 0.3333, 0.0, 0.3802], ["C", 0.1667, 0.1667, 0.3802], ["C", 0.3333, 0.5, 0.3802], ["C", 0.5, 0.8333, 0.3802], ["C", 0.5, 0.3333, 0.3802], ["C", 0.6667, 0.6667, 0.3802], ["C", 0.8333, 0.0, 0.3802], ["C", 0.6667, 0.1667, 0.3802], ["C", 0.8333, 0.5, 0.3802], ["C", 0.0, 0.8333, 0.3802], ["C", 0.0, 0.3333, 0.3802], ["H", 0.1667, 0.6667, 0.3559], ["H", 0.3333, 0.0, 0.3559], ["H", 0.1667, 0.1667, 0.3559], ["H", 0.3333, 0.5, 0.3559], ["H", 0.5, 0.8333, 0.3559], ["H", 0.5, 0.3333, 0.3559], ["H", 0.6667, 0.6667, 0.3559], ["H", 0.8333, 0.0, 0.3559], ["H", 0.6667, 0.1667, 0.3559], ["H", 0.8333, 0.5, 0.3559], ["H", 0.0, 0.8333, 0.3559], ["H", 0.0, 0.3333, 0.3559], ["Si", 0.0027, 0.5055, 1.0], ["Si", 0.1661, 0.8348, 0.9992], ["Si", 0.9974, 0.0007, 0.9998], ["Si", 0.1643, 0.3337, 0.0014], ["Si", 0.3324, 0.6702, 0.9998], ["Si", 0.3312, 0.172, 0.0017], ["Si", 0.5024, 0.5053, 0.0004], ["Si", 0.6638, 0.8367, 0.9984], ["Si", 0.4991, 0.0062, 0.0007], ["Si", 0.6635, 0.3352, 0.999], ["Si", 0.8329, 0.6731, 0.998], ["Si", 0.8328, 0.1733, 0.9978], ["C", 0.1674, 0.6702, 0.0147], ["C", 0.3313, 0.0031, 0.0142], ["C", 0.1622, 0.1671, 0.015], ["C", 0.3324, 0.5023, 0.0142], ["C", 0.499, 0.8368, 0.0137], ["C", 0.5001, 0.3377, 0.0149], ["C", 0.6673, 0.6725, 0.0139], ["C", 0.8311, 0.0037, 0.0127], ["C", 0.6675, 0.171, 0.014], ["C", 0.8328, 0.504, 0.0124], ["C", 0.0, 0.836, 0.0138], ["C", 0.9988, 0.3361, 0.014], ["Si", 0.1669, 0.6673, 0.0573], ["Si", 0.3328, 0.0002, 0.0573], ["Si", 0.1655, 0.1664, 0.0577], ["Si", 0.3332, 0.5005, 0.0573], ["Si", 0.5001, 0.8338, 0.057], ["Si", 0.5005, 0.3343, 0.0575], ["Si", 0.6672, 0.668, 0.0569], ["Si", 0.8326, 0.0006, 0.0565], ["Si", 0.6672, 0.1676, 0.057], ["Si", 0.8331, 0.5009, 0.0564], ["Si", 0.9999, 0.8336, 0.0569], ["Si", 0.9994, 0.3335, 0.0572], ["C", 0.1667, 0.5, 0.0715], ["C", 0.3333, 0.8333, 0.0715], ["C", 0.1667, 1.0, 0.0715], ["C", 0.3333, 0.3333, 0.0715], ["C", 0.5, 0.6667, 0.0715], ["C", 0.5, 0.1667, 0.0715], ["C", 0.6667, 0.5, 0.0715], ["C", 0.8333, 0.8333, 0.0715], ["C", 0.6667, 1.0, 0.0715], ["C", 0.8333, 0.3333, 0.0715], ["C", 0.0, 0.6667, 0.0715], ["C", 0.0, 0.1667, 0.0715], ["Si", 0.1667, 0.5, 0.1146], ["Si", 0.3333, 0.8333, 0.1146], ["Si", 0.1667, 1.0, 0.1146], ["Si", 0.3333, 0.3333, 0.1146], ["Si", 0.5, 0.6667, 0.1146], ["Si", 0.5, 0.1667, 0.1146], ["Si", 0.6667, 0.5, 0.1146], ["Si", 0.8333, 0.8333, 0.1146], ["Si", 0.6667, 1.0, 0.1146], ["Si", 0.8333, 0.3333, 0.1146], ["Si", 0.0, 0.6667, 0.1146], ["Si", 0.0, 0.1667, 0.1146], ["C", 0.1667, 0.6667, 0.129], ["C", 0.3333, 0.0, 0.129], ["C", 0.1667, 0.1667, 0.129], ["C", 0.3333, 0.5, 0.129], ["C", 0.5, 0.8333, 0.129], ["C", 0.5, 0.3333, 0.129], ["C", 0.6667, 0.6667, 0.129], ["C", 0.8333, 0.0, 0.129], ["C", 0.6667, 0.1667, 0.129], ["C", 0.8333, 0.5, 0.129], ["C", 0.0, 0.8333, 0.129], ["C", 0.0, 0.3333, 0.129], ["Si", 0.1667, 0.6667, 0.172], ["Si", 0.3333, 0.0, 0.172], ["Si", 0.1667, 0.1667, 0.172], ["Si", 0.3333, 0.5, 0.172], ["Si", 0.5, 0.8333, 0.172], ["Si", 0.5, 0.3333, 0.172], ["Si", 0.6667, 0.6667, 0.172], ["Si", 0.8333, 0.0, 0.172], ["Si", 0.6667, 0.1667, 0.172], ["Si", 0.8333, 0.5, 0.172], ["Si", 0.0, 0.8333, 0.172], ["Si", 0.0, 0.3333, 0.172], ["C", 1.0, 0.5, 0.1862], ["C", 0.1667, 0.8333, 0.1862], ["C", 0.0, 0.0, 0.1862], ["C", 0.1667, 0.3333, 0.1862], ["C", 0.3333, 0.6667, 0.1862], ["C", 0.3333, 0.1667, 0.1862], ["C", 0.5, 0.5, 0.1862], ["C", 0.6667, 0.8333, 0.1862], ["C", 0.5, 1.0, 0.1862], ["C", 0.6667, 0.3333, 0.1862], ["C", 0.8333, 0.6667, 0.1862], ["C", 0.8333, 0.1667, 0.1862], ["Si", 1.0, 0.5, 0.2293], ["Si", 0.1667, 0.8333, 0.2293], ["Si", 0.0, 0.0, 0.2293], ["Si", 0.1667, 0.3333, 0.2293], ["Si", 0.3333, 0.6667, 0.2293], ["Si", 0.3333, 0.1667, 0.2293], ["Si", 0.5, 0.5, 0.2293], ["Si", 0.6667, 0.8333, 0.2293], ["Si", 0.5, 1.0, 0.2293], ["Si", 0.6667, 0.3333, 0.2293], ["Si", 0.8333, 0.6667, 0.2293], ["Si", 0.8333, 0.1667, 0.2293], ["C", 0.1667, 0.6667, 0.2436], ["C", 0.3333, 0.0, 0.2436], ["C", 0.1667, 0.1667, 0.2436], ["C", 0.3333, 0.5, 0.2436], ["C", 0.5, 0.8333, 0.2436], ["C", 0.5, 0.3333, 0.2436], ["C", 0.6667, 0.6667, 0.2436], ["C", 0.8333, 0.0, 0.2436], ["C", 0.6667, 0.1667, 0.2436], ["C", 0.8333, 0.5, 0.2436], ["C", 0.0, 0.8333, 0.2436], ["C", 0.0, 0.3333, 0.2436], ["H", 0.1667, 0.6667, 0.268], ["H", 0.3333, 0.0, 0.268], ["H", 0.1667, 0.1667, 0.268], ["H", 0.3333, 0.5, 0.268], ["H", 0.5, 0.8333, 0.268], ["H", 0.5, 0.3333, 0.268], ["H", 0.6667, 0.6667, 0.268], ["H", 0.8333, 0.0, 0.268], ["H", 0.6667, 0.1667, 0.268], ["H", 0.8333, 0.5, 0.268], ["H", 0.0, 0.8333, 0.268], ["H", 0.0, 0.3333, 0.268], ["O", 0.7245, 0.9298, 0.9056], ["O", 0.0431, 0.2283, 0.9095], ["O", 0.9911, 0.979, 0.9019], ["O", 0.9957, 0.6657, 0.7135], ["Zr", 0.5142, 0.7925, 0.6885], ["O", 0.957, 0.5338, 0.9075], ["O", 0.6605, 0.8433, 0.9603], ["Zr", 0.6627, 0.6567, 0.7433], ["O", 0.3663, 0.3412, 0.7297], ["O", 0.5448, 0.4922, 0.7743], ["Zr", 0.8908, 0.0934, 0.8788], ["O", 0.8294, 0.8423, 0.7237], ["O", 0.65, 0.0867, 0.8023], ["O", 0.1583, 0.328, 0.6604], ["O", 0.1846, 0.7955, 0.7721], ["O", 0.6571, 0.633, 0.8257], ["O", 0.2866, 0.0569, 0.9173], ["Zr", 0.9707, 0.8494, 0.6915], ["O", 0.376, 0.8138, 0.909], ["O", 0.8328, 0.91, 0.83], ["O", 0.3099, 0.263, 0.7902], ["Zr", 0.3221, 0.9624, 0.8819], ["O", 0.5368, 0.0973, 0.9029], ["O", 0.2984, 0.4931, 0.7692], ["O", 0.8395, 0.192, 0.9604], ["O", 0.9339, 0.0903, 0.7832], ["O", 0.6385, 0.3049, 0.6634], ["O", 0.1841, 0.5121, 0.915], ["O", 0.6164, 0.3667, 0.8964], ["O", 0.5407, 0.2743, 0.8286], ["Zr", 0.674, 0.4654, 0.8107], ["O", 0.9723, 0.1545, 0.7201], ["O", 0.5051, 0.6641, 0.7226], ["O", 0.8065, 0.698, 0.8938], ["O", 0.1511, 0.8282, 0.6608], ["Si", 0.3705, 0.3879, 0.7653], ["O", 0.6818, 0.4973, 0.7198], ["O", 0.6961, 0.8103, 0.777], ["O", 0.8493, 0.6871, 0.6615], ["Zr", 0.0125, 0.3056, 0.6908], ["Zr", 0.4889, 0.2429, 0.9301], ["O", 0.8016, 0.4573, 0.8452], ["Zr", 0.2246, 0.612, 0.7533], ["O", 0.1643, 0.8191, 0.9623], ["O", 0.1389, 0.5025, 0.7157], ["O", 0.4162, 0.9682, 0.8373], ["O", 0.6537, 0.807, 0.6586], ["O", 0.514, 0.9858, 0.662], ["Si", 0.6167, 0.1642, 0.7748], ["O", 0.0189, 0.1623, 0.8417], ["O", 0.8405, 0.3345, 0.7099], ["O", 0.1635, 0.3273, 0.963], ["Zr", 0.8261, 0.8267, 0.9286], ["O", 0.024, 0.6979, 0.8255], ["O", 0.685, 0.063, 0.857], ["O", 0.9959, 0.9994, 0.9618], ["O", 0.4384, 0.0922, 0.7744], ["Zr", 0.8151, 0.0181, 0.7464], ["O", 0.5009, 0.0145, 0.9635], ["Zr", 0.5629, 0.9383, 0.9291], ["O", 0.8338, 0.1808, 0.6614], ["O", 0.4986, 0.486, 0.6619], ["Zr", 0.151, 0.1312, 0.9296], ["O", 0.3212, 0.7925, 0.719], ["O", 0.4742, 0.1394, 0.7121], ["O", 0.5012, 0.5137, 0.9633], ["Zr", 0.3097, 0.9698, 0.7373], ["Si", 0.5704, 0.9765, 0.8306], ["O", 0.6443, 0.3247, 0.9621], ["Zr", 0.9651, 0.3523, 0.9281], ["O", 0.3361, 0.1832, 0.6617], ["Si", 0.9827, 0.047, 0.8146], ["Zr", 0.1628, 0.6863, 0.9294], ["Zr", 0.3167, 0.1086, 0.8156], ["Zr", 0.1469, 0.6664, 0.6855], ["O", 0.3271, 0.6769, 0.6604], ["O", 0.8387, 0.2582, 0.8912], ["O", 0.1524, 0.9684, 0.7184], ["Zr", 0.9286, 0.6392, 0.873], ["O", 0.6812, 0.119, 0.7464], ["O", 0.3313, 0.6661, 0.9621], ["O", 0.8321, 0.6947, 0.9614], ["O", 0.0195, 0.5112, 0.9627], ["O", 0.8628, 0.6391, 0.7747], ["Si", 0.6827, 0.7873, 0.8145], ["Zr", 0.6716, 0.2638, 0.8687], ["O", 0.7033, 0.3418, 0.7745], ["O", 0.5515, 0.818, 0.8238], ["Zr", 0.3293, 0.4799, 0.9381], ["O", 0.6679, 0.97, 0.7068], ["O", 0.0255, 0.5341, 0.773], ["Zr", 0.4697, 0.3292, 0.6917], ["O", 0.1005, 0.998, 0.8073], ["O", 0.2792, 0.0956, 0.8585], ["O", 0.9971, 0.9949, 0.6606], ["Si", 0.0266, 0.6825, 0.7898], ["O", 0.324, 0.1844, 0.9652], ["Zr", 0.6553, 0.1483, 0.6943], ["O", 0.0141, 0.492, 0.6602], ["O", 0.1318, 0.7835, 0.8892], ["O", 0.3451, 0.3272, 0.9158], ["Zr", 0.8481, 0.4851, 0.7377]]}, "structure_after_r2scan": {"lattice_angstrom": [[9.228, 5.328, 0.0], [-9.228, 5.328, 0.0], [0.0, 0.0, 43.927]], "sites_fractional": [["Si", 0.9992, 0.4947, 0.6228], ["Si", 0.1639, 0.8339, 0.623], ["Si", 0.9996, 0.999, 0.6237], ["Si", 0.167, 0.3307, 0.6233], ["Si", 0.3321, 0.6652, 0.6224], ["Si", 0.3328, 0.1672, 0.6249], ["Si", 0.5012, 0.4972, 0.6249], ["Si", 0.666, 0.8267, 0.6222], ["Si", 0.5015, 0.9951, 0.6247], ["Si", 0.6615, 0.327, 0.6257], ["Si", 0.8349, 0.6673, 0.625], ["Si", 0.8326, 0.1655, 0.6237], ["C", 0.1648, 0.6656, 0.6094], ["C", 0.3346, 0.9992, 0.6111], ["C", 0.1665, 0.1647, 0.6096], ["C", 0.3342, 0.499, 0.6102], ["C", 0.4994, 0.8304, 0.6089], ["C", 0.4997, 0.3313, 0.6098], ["C", 0.6673, 0.6618, 0.6093], ["C", 0.8321, 0.9985, 0.61], ["C", 0.6653, 0.164, 0.6102], ["C", 0.8311, 0.4961, 0.6115], ["C", 0.9993, 0.8329, 0.6089], ["C", 0.9996, 0.33, 0.6089], ["Si", 0.1661, 0.6666, 0.5663], ["Si", 0.3338, 0.0002, 0.5671], ["Si", 0.1667, 0.1662, 0.5667], ["Si", 0.3339, 0.4998, 0.5667], ["Si", 0.4998, 0.833, 0.5662], ["Si", 0.5002, 0.3331, 0.5669], ["Si", 0.6668, 0.6651, 0.5666], ["Si", 0.8332, 1.0, 0.5667], ["Si", 0.6661, 0.1663, 0.5669], ["Si", 0.8322, 0.499, 0.5673], ["Si", 0.9996, 0.8333, 0.5664], ["Si", 0.9997, 0.3324, 0.5663], ["C", 0.1667, 0.5, 0.5523], ["C", 0.3333, 0.8333, 0.5523], ["C", 0.1667, 1.0, 0.5523], ["C", 0.3333, 0.3333, 0.5523], ["C", 0.5, 0.6667, 0.5523], ["C", 0.5, 0.1667, 0.5523], ["C", 0.6667, 0.5, 0.5523], ["C", 0.8333, 0.8333, 0.5523], ["C", 0.6667, 1.0, 0.5523], ["C", 0.8333, 0.3333, 0.5523], ["C", 0.0, 0.6667, 0.5523], ["C", 0.0, 0.1667, 0.5523], ["Si", 0.1667, 0.5, 0.5092], ["Si", 0.3333, 0.8333, 0.5092], ["Si", 0.1667, 1.0, 0.5092], ["Si", 0.3333, 0.3333, 0.5092], ["Si", 0.5, 0.6667, 0.5092], ["Si", 0.5, 0.1667, 0.5092], ["Si", 0.6667, 0.5, 0.5092], ["Si", 0.8333, 0.8333, 0.5092], ["Si", 0.6667, 1.0, 0.5092], ["Si", 0.8333, 0.3333, 0.5092], ["Si", 0.0, 0.6667, 0.5092], ["Si", 0.0, 0.1667, 0.5092], ["C", 0.1667, 0.6667, 0.4949], ["C", 0.3333, 0.0, 0.4949], ["C", 0.1667, 0.1667, 0.4949], ["C", 0.3333, 0.5, 0.4949], ["C", 0.5, 0.8333, 0.4949], ["C", 0.5, 0.3333, 0.4949], ["C", 0.6667, 0.6667, 0.4949], ["C", 0.8333, 0.0, 0.4949], ["C", 0.6667, 0.1667, 0.4949], ["C", 0.8333, 0.5, 0.4949], ["C", 0.0, 0.8333, 0.4949], ["C", 0.0, 0.3333, 0.4949], ["Si", 0.1667, 0.6667, 0.4519], ["Si", 0.3333, 0.0, 0.4519], ["Si", 0.1667, 0.1667, 0.4519], ["Si", 0.3333, 0.5, 0.4519], ["Si", 0.5, 0.8333, 0.4519], ["Si", 0.5, 0.3333, 0.4519], ["Si", 0.6667, 0.6667, 0.4519], ["Si", 0.8333, 0.0, 0.4519], ["Si", 0.6667, 0.1667, 0.4519], ["Si", 0.8333, 0.5, 0.4519], ["Si", 0.0, 0.8333, 0.4519], ["Si", 0.0, 0.3333, 0.4519], ["C", 1.0, 0.5, 0.4377], ["C", 0.1667, 0.8333, 0.4377], ["C", 0.0, 0.0, 0.4377], ["C", 0.1667, 0.3333, 0.4377], ["C", 0.3333, 0.6667, 0.4377], ["C", 0.3333, 0.1667, 0.4377], ["C", 0.5, 0.5, 0.4377], ["C", 0.6667, 0.8333, 0.4377], ["C", 0.5, 1.0, 0.4377], ["C", 0.6667, 0.3333, 0.4377], ["C", 0.8333, 0.6667, 0.4377], ["C", 0.8333, 0.1667, 0.4377], ["Si", 1.0, 0.5, 0.3946], ["Si", 0.1667, 0.8333, 0.3946], ["Si", 0.0, 0.0, 0.3946], ["Si", 0.1667, 0.3333, 0.3946], ["Si", 0.3333, 0.6667, 0.3946], ["Si", 0.3333, 0.1667, 0.3946], ["Si", 0.5, 0.5, 0.3946], ["Si", 0.6667, 0.8333, 0.3946], ["Si", 0.5, 1.0, 0.3946], ["Si", 0.6667, 0.3333, 0.3946], ["Si", 0.8333, 0.6667, 0.3946], ["Si", 0.8333, 0.1667, 0.3946], ["C", 0.1667, 0.6667, 0.3802], ["C", 0.3333, 0.0, 0.3802], ["C", 0.1667, 0.1667, 0.3802], ["C", 0.3333, 0.5, 0.3802], ["C", 0.5, 0.8333, 0.3802], ["C", 0.5, 0.3333, 0.3802], ["C", 0.6667, 0.6667, 0.3802], ["C", 0.8333, 0.0, 0.3802], ["C", 0.6667, 0.1667, 0.3802], ["C", 0.8333, 0.5, 0.3802], ["C", 0.0, 0.8333, 0.3802], ["C", 0.0, 0.3333, 0.3802], ["H", 0.1667, 0.6667, 0.3559], ["H", 0.3333, 0.0, 0.3559], ["H", 0.1667, 0.1667, 0.3559], ["H", 0.3333, 0.5, 0.3559], ["H", 0.5, 0.8333, 0.3559], ["H", 0.5, 0.3333, 0.3559], ["H", 0.6667, 0.6667, 0.3559], ["H", 0.8333, 0.0, 0.3559], ["H", 0.6667, 0.1667, 0.3559], ["H", 0.8333, 0.5, 0.3559], ["H", 0.0, 0.8333, 0.3559], ["H", 0.0, 0.3333, 0.3559], ["Si", 0.0031, 0.5038, 0.0001], ["Si", 0.1666, 0.8331, 0.9996], ["Si", 0.9987, 0.9997, 0.0], ["Si", 0.1659, 0.3332, 0.0014], ["Si", 0.3328, 0.6685, 0.0001], ["Si", 0.332, 0.17, 0.0018], ["Si", 0.5024, 0.5039, 0.0008], ["Si", 0.665, 0.8354, 0.9989], ["Si", 0.5002, 0.0048, 0.0008], ["Si", 0.6636, 0.3336, 0.9994], ["Si", 0.8333, 0.6716, 0.9986], ["Si", 0.8338, 0.1722, 0.9981], ["C", 0.1677, 0.6686, 0.0148], ["C", 0.3322, 0.0017, 0.0143], ["C", 0.1634, 0.1664, 0.0149], ["C", 0.3331, 0.5013, 0.0145], ["C", 0.4997, 0.8357, 0.0137], ["C", 0.5003, 0.3363, 0.0149], ["C", 0.6676, 0.6709, 0.0141], ["C", 0.8324, 0.0028, 0.0128], ["C", 0.6681, 0.1697, 0.0142], ["C", 0.8332, 0.5025, 0.0125], ["C", 0.0008, 0.8349, 0.0139], ["C", 0.0, 0.3352, 0.0141], ["Si", 0.1669, 0.667, 0.0574], ["Si", 0.3329, 0.9999, 0.0573], ["Si", 0.1656, 0.1662, 0.0577], ["Si", 0.3331, 0.5002, 0.0574], ["Si", 0.5, 0.8335, 0.057], ["Si", 0.5004, 0.334, 0.0575], ["Si", 0.6671, 0.6677, 0.057], ["Si", 0.8329, 0.0005, 0.0566], ["Si", 0.6673, 0.1673, 0.057], ["Si", 0.8331, 0.5005, 0.0565], ["Si", 0.0001, 0.8334, 0.0569], ["Si", 0.9996, 0.3333, 0.0572], ["C", 0.1667, 0.5, 0.0715], ["C", 0.3333, 0.8333, 0.0715], ["C", 0.1667, 1.0, 0.0715], ["C", 0.3333, 0.3333, 0.0715], ["C", 0.5, 0.6667, 0.0715], ["C", 0.5, 0.1667, 0.0715], ["C", 0.6667, 0.5, 0.0715], ["C", 0.8333, 0.8333, 0.0715], ["C", 0.6667, 1.0, 0.0715], ["C", 0.8333, 0.3333, 0.0715], ["C", 0.0, 0.6667, 0.0715], ["C", 0.0, 0.1667, 0.0715], ["Si", 0.1667, 0.5, 0.1146], ["Si", 0.3333, 0.8333, 0.1146], ["Si", 0.1667, 1.0, 0.1146], ["Si", 0.3333, 0.3333, 0.1146], ["Si", 0.5, 0.6667, 0.1146], ["Si", 0.5, 0.1667, 0.1146], ["Si", 0.6667, 0.5, 0.1146], ["Si", 0.8333, 0.8333, 0.1146], ["Si", 0.6667, 1.0, 0.1146], ["Si", 0.8333, 0.3333, 0.1146], ["Si", 0.0, 0.6667, 0.1146], ["Si", 0.0, 0.1667, 0.1146], ["C", 0.1667, 0.6667, 0.129], ["C", 0.3333, 0.0, 0.129], ["C", 0.1667, 0.1667, 0.129], ["C", 0.3333, 0.5, 0.129], ["C", 0.5, 0.8333, 0.129], ["C", 0.5, 0.3333, 0.129], ["C", 0.6667, 0.6667, 0.129], ["C", 0.8333, 0.0, 0.129], ["C", 0.6667, 0.1667, 0.129], ["C", 0.8333, 0.5, 0.129], ["C", 0.0, 0.8333, 0.129], ["C", 0.0, 0.3333, 0.129], ["Si", 0.1667, 0.6667, 0.172], ["Si", 0.3333, 0.0, 0.172], ["Si", 0.1667, 0.1667, 0.172], ["Si", 0.3333, 0.5, 0.172], ["Si", 0.5, 0.8333, 0.172], ["Si", 0.5, 0.3333, 0.172], ["Si", 0.6667, 0.6667, 0.172], ["Si", 0.8333, 0.0, 0.172], ["Si", 0.6667, 0.1667, 0.172], ["Si", 0.8333, 0.5, 0.172], ["Si", 0.0, 0.8333, 0.172], ["Si", 0.0, 0.3333, 0.172], ["C", 1.0, 0.5, 0.1862], ["C", 0.1667, 0.8333, 0.1862], ["C", 0.0, 0.0, 0.1862], ["C", 0.1667, 0.3333, 0.1862], ["C", 0.3333, 0.6667, 0.1862], ["C", 0.3333, 0.1667, 0.1862], ["C", 0.5, 0.5, 0.1862], ["C", 0.6667, 0.8333, 0.1862], ["C", 0.5, 1.0, 0.1862], ["C", 0.6667, 0.3333, 0.1862], ["C", 0.8333, 0.6667, 0.1862], ["C", 0.8333, 0.1667, 0.1862], ["Si", 1.0, 0.5, 0.2293], ["Si", 0.1667, 0.8333, 0.2293], ["Si", 0.0, 0.0, 0.2293], ["Si", 0.1667, 0.3333, 0.2293], ["Si", 0.3333, 0.6667, 0.2293], ["Si", 0.3333, 0.1667, 0.2293], ["Si", 0.5, 0.5, 0.2293], ["Si", 0.6667, 0.8333, 0.2293], ["Si", 0.5, 1.0, 0.2293], ["Si", 0.6667, 0.3333, 0.2293], ["Si", 0.8333, 0.6667, 0.2293], ["Si", 0.8333, 0.1667, 0.2293], ["C", 0.1667, 0.6667, 0.2436], ["C", 0.3333, 0.0, 0.2436], ["C", 0.1667, 0.1667, 0.2436], ["C", 0.3333, 0.5, 0.2436], ["C", 0.5, 0.8333, 0.2436], ["C", 0.5, 0.3333, 0.2436], ["C", 0.6667, 0.6667, 0.2436], ["C", 0.8333, 0.0, 0.2436], ["C", 0.6667, 0.1667, 0.2436], ["C", 0.8333, 0.5, 0.2436], ["C", 0.0, 0.8333, 0.2436], ["C", 0.0, 0.3333, 0.2436], ["H", 0.1667, 0.6667, 0.268], ["H", 0.3333, 0.0, 0.268], ["H", 0.1667, 0.1667, 0.268], ["H", 0.3333, 0.5, 0.268], ["H", 0.5, 0.8333, 0.268], ["H", 0.5, 0.3333, 0.268], ["H", 0.6667, 0.6667, 0.268], ["H", 0.8333, 0.0, 0.268], ["H", 0.6667, 0.1667, 0.268], ["H", 0.8333, 0.5, 0.268], ["H", 0.0, 0.8333, 0.268], ["H", 0.0, 0.3333, 0.268], ["O", 0.7294, 0.9275, 0.9057], ["O", 0.0466, 0.2251, 0.91], ["O", 0.9955, 0.9763, 0.902], ["O", 0.9987, 0.665, 0.7135], ["Zr", 0.5143, 0.79, 0.6885], ["O", 0.9599, 0.531, 0.9078], ["O", 0.6628, 0.8411, 0.9607], ["Zr", 0.6606, 0.6511, 0.7431], ["O", 0.3759, 0.3391, 0.7302], ["O", 0.5504, 0.4905, 0.7751], ["Zr", 0.8964, 0.0903, 0.8788], ["O", 0.8303, 0.8374, 0.7241], ["O", 0.6525, 0.0734, 0.801], ["O", 0.1604, 0.3274, 0.6604], ["O", 0.1923, 0.7956, 0.7717], ["O", 0.6693, 0.6294, 0.8265], ["O", 0.2906, 0.0523, 0.9171], ["Zr", 0.9728, 0.8488, 0.6913], ["O", 0.3804, 0.8109, 0.9098], ["O", 0.8417, 0.9064, 0.8302], ["O", 0.3182, 0.2575, 0.7906], ["Zr", 0.3289, 0.9572, 0.8823], ["O", 0.5425, 0.0932, 0.9029], ["O", 0.3006, 0.4846, 0.7696], ["O", 0.8406, 0.1901, 0.9607], ["O", 0.9399, 0.0842, 0.7831], ["O", 0.6408, 0.3041, 0.6635], ["O", 0.1845, 0.5086, 0.9155], ["O", 0.6168, 0.3604, 0.8963], ["O", 0.5523, 0.2674, 0.828], ["Zr", 0.6846, 0.4616, 0.8108], ["O", 0.974, 0.1535, 0.7201], ["O", 0.502, 0.6649, 0.7241], ["O", 0.8131, 0.6956, 0.8948], ["O", 0.1515, 0.8271, 0.6611], ["Si", 0.3768, 0.3831, 0.766], ["O", 0.6861, 0.495, 0.7205], ["O", 0.7004, 0.8035, 0.7775], ["O", 0.8502, 0.6854, 0.6618], ["Zr", 0.016, 0.3052, 0.6907], ["Zr", 0.4911, 0.2376, 0.9305], ["O", 0.8073, 0.4547, 0.846], ["Zr", 0.2359, 0.6099, 0.7529], ["O", 0.165, 0.817, 0.9625], ["O", 0.143, 0.5017, 0.7155], ["O", 0.4213, 0.9585, 0.8373], ["O", 0.6539, 0.8043, 0.6589], ["O", 0.5159, 0.9836, 0.6622], ["Si", 0.6222, 0.1584, 0.7745], ["O", 0.0256, 0.1593, 0.842], ["O", 0.8439, 0.333, 0.71], ["O", 0.1682, 0.3284, 0.9629], ["Zr", 0.8313, 0.8257, 0.9295], ["O", 0.0344, 0.6935, 0.8255], ["O", 0.6924, 0.0615, 0.8563], ["O", 0.9987, 0.9979, 0.9619], ["O", 0.4447, 0.0863, 0.7739], ["Zr", 0.8199, 0.0141, 0.7465], ["O", 0.5035, 0.012, 0.9635], ["Zr", 0.5681, 0.9353, 0.9297], ["O", 0.8357, 0.1795, 0.6616], ["O", 0.5006, 0.486, 0.6623], ["Zr", 0.1554, 0.1285, 0.9298], ["O", 0.3245, 0.7913, 0.7185], ["O", 0.4792, 0.1385, 0.7122], ["O", 0.5001, 0.5113, 0.9637], ["Zr", 0.3128, 0.9676, 0.7367], ["Si", 0.5767, 0.9697, 0.8304], ["O", 0.6442, 0.3221, 0.9624], ["Zr", 0.9688, 0.3495, 0.9285], ["O", 0.3368, 0.1809, 0.6619], ["Si", 0.9905, 0.0442, 0.8148], ["Zr", 0.1656, 0.6834, 0.9303], ["Zr", 0.3262, 0.1024, 0.8156], ["Zr", 0.1482, 0.6653, 0.6853], ["O", 0.3278, 0.6759, 0.6605], ["O", 0.8433, 0.2547, 0.8914], ["O", 0.1535, 0.9663, 0.7188], ["Zr", 0.9351, 0.6382, 0.8734], ["O", 0.6888, 0.1175, 0.7458], ["O", 0.3311, 0.6626, 0.9624], ["O", 0.8334, 0.6926, 0.9618], ["O", 0.021, 0.5087, 0.9628], ["O", 0.8698, 0.6329, 0.7755], ["Si", 0.6915, 0.7822, 0.815], ["Zr", 0.6769, 0.2605, 0.869], ["O", 0.7108, 0.3361, 0.7747], ["O", 0.5603, 0.8112, 0.8252], ["Zr", 0.334, 0.4795, 0.9373], ["O", 0.6691, 0.9659, 0.7068], ["O", 0.0363, 0.5339, 0.7725], ["Zr", 0.4741, 0.327, 0.6912], ["O", 0.1094, 0.9958, 0.8081], ["O", 0.2947, 0.0962, 0.8585], ["O", 0.9981, 0.9948, 0.6609], ["Si", 0.0358, 0.6796, 0.7896], ["O", 0.3248, 0.1789, 0.9651], ["Zr", 0.6596, 0.1457, 0.6943], ["O", 0.0156, 0.4909, 0.6604], ["O", 0.1366, 0.7815, 0.8899], ["O", 0.348, 0.3225, 0.9164], ["Zr", 0.8539, 0.4841, 0.7379]]}, "definitions": "The barrier for holes is the channel's valence edge less the insulator's, and that for electrons is the insulator's conduction edge less the channel's. By our own rule, the glass's valence edge passes over one filled level for every 20 anions, which in oxides usually puts it 0.2 to 0.7 eV under the highest, and with nitrogen can put it further. Its conduction edge passes over up to as many empty levels that are spread over fewer than ten atoms.", "run_times": ["r²SCAN and HSE06 on the channel's crystal (8 atoms): 8 s on 16 vCPUs (Intel Xeon).", "melt, quench and vibrations of the glass with PET-MAD, 6 runs (105 atoms): 1,976 to 2,163 s each on 4 vCPUs (AMD EPYC).", "r²SCAN relaxation of the glass in the DFT code, 6 runs (105 atoms): 172 to 545 s each on 16 vCPUs (AMD EPYC, Intel Xeon).", "levels of the glass in the DFT code, once with HSE06 and twice with dielectric-dependent PBE0, 6 runs (105 atoms): 219 to 463 s each on 16 vCPUs (AMD EPYC, Intel Xeon).", "melt and quench of the insulator on the channel with PET-MAD, 10 runs (270 atoms): 1,200 to 1,370 s each on 16 vCPUs (AMD EPYC).", "r²SCAN relaxation of the stack in the DFT code, 10 runs (366 atoms): 164 to 608 s each on 16 vCPUs (AMD EPYC, Intel Xeon)."]}